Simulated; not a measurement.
{"formula": "Sr2AlTiS5", "space_group": "Cmc2_1", "property": "band gap and magnetic moments under pressure", "method": {"name": "r²SCAN, from cells of slightly less and more volume with the shape and atoms relaxed, at 0 K", "program": "dft", "known_error": "In our tests of r²SCAN on nine mostly stiff crystals without moments, the gap's dE/d ln V was on average 1.0 eV from the measured one and its dE/dP 7 meV per GPa, though a soft crystal's error per GPa can be many times that, and those tests say nothing of a magnet's slopes."}, "notes": ["The remaining notes are on the crystal's structure and ground state.", "r²SCAN can choose the wrong magnetic order, or give one to a crystal that really has none."], "caution": "Some of these results are doubtful; see the notes after them.", "structure": {"cell": {"a": 3.864, "b": 17.115, "c": 12.154}, "sites": [["Sr", "4a", 0, 0.1187, 0], ["Sr", "4a", 0, 0.1325, 0.3742], ["Al", "4a", 0, 0.4366, 0.249], ["Ti", "4a", 0, 0.2134, 0.6607], ["S", "4a", 0, 0.0535, 0.6474], ["S", "4a", 0, 0.2923, 0.0311], ["S", "4a", 0, 0.3104, 0.3056], ["S", "4a", 0, 0.35, 0.6819], ["S", "4a", 0, 0.5003, 0.4059]], "relaxed_in": "r²SCAN", "starting_structure": "a calculated one from the Alexandria database"}, "values": {"gap_slope_with_pressure_meV_per_GPa": -17.0, "gap_slope_with_log_volume_eV": 0.88, "least_direct_gap_slope_with_log_volume_eV": 0.92, "log_moment_slope_with_log_volume": 0.17, "hydrostatic_bulk_modulus_GPa": 52.1}, "ground_state": {"method": "r²SCAN", "program": "dft", "energy_above_hull_meV_per_atom": 40, "band_gap_eV": 0.68, "magnetic_order": "antiferromagnetic"}, "notes_on_the_results": {"notes": ["With 2% less and more volume (steps of 0.02 in ln V), and the shape and atoms relaxed, in the same magnetic order, the pressure changes by +1.09 and −0.99 GPa, which is a bulk modulus of 52.1 GPa. Each 1% of volume changes a by 0.22%, b by 0.40% and c by 0.39%.", "The r²SCAN gap changes by −17 meV when squeezed and by +18 meV when stretched, so dE/d ln V is 0.88 eV and dE/dP is −17.0 meV per GPa.", "The least direct gap changes by −18 meV when squeezed and by +19 meV when stretched, so its dE/d ln V is 0.92 eV and its dE/dP is −17.7 meV per GPa.", "The integral of the spin density's size, which is 0.13 μB per atom, changes by −0.35% when squeezed and by +0.31% when stretched, so d ln m/d ln V is 0.17.", "A slope of under 1 eV in the volume is within the method's error, so even its sign is unsure.", "The remaining notes are on the crystal's structure and ground state.", "Without a U, the gap in r²SCAN of a compound with moments on an open d shell can be several times too narrow."]}, "run_times": {"this_property": ["r²SCAN relaxation in a fixed cell, 8 runs (18 atoms, 120 k-points, spin-polarised): from 78 s (4 steps) to 2.2 min (6 steps) on 16 vCPUs (AMD EPYC), summing to 14 min.", "r²SCAN single point with band energies, 3 runs (18 atoms, 120 k-points, bands at 76 k-points, spin-polarised): 55 to 64 s each on 16 vCPUs (AMD EPYC), summing to 3.0 min.", "Together these used 4.4 vCPU-hours."]}}